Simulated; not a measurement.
{"formula": "C6H12MnN8O2", "space_group": "C2/c", "property": "effective masses", "method": {"name": "r²SCAN+rVV10 without spin–orbit coupling or phonons, as the bare bands' conductivity masses, averaged over each edge's carriers at 300 K", "program": "The DFT code and BoltzTraP2 26.3.1", "known_error": "We have no test on magnets or on bands as narrow as its electrons' and holes', whose masses depend strongly on the functional, and whose real carriers often hop as small polarons."}, "notes": ["The layers lie in the bc plane.", "A carrier's mass is the harmonic mean over directions.", "The distance to the next band is the least at one k-point, among the states within 0.1 eV of the edge.", "The moments are held in their order, which a real crystal may have lost at 300 K. Another order, even of nearly the same energy, can halve or double a heavy mass.", "Values are capped at 50 mₑ. A heavier mass is only rough, and the interpolation's noise can make it far too light.", "Coordinates of k are in the reciprocal axes of the conventional cell.", "The remaining notes are on the crystal's structure and ground state.", "r²SCAN makes azides too stable beside N₂. So an azide can seem stable though the real one would release energy by giving off N₂.", "Without a U, the gap in r²SCAN+rVV10 of a compound with moments on an open d shell can be several times too narrow.", "r²SCAN+rVV10 can choose the wrong magnetic order, or give one to a crystal that really has none."], "caution": "Some of these results are doubtful; see the notes after them.", "structure": {"cell": {"a": 20.08, "b": 7.635, "c": 7.156, "beta": 92.66}, "sites": [["Mn", "4c", 0.25, 0.25, 0], ["C", "8f", 0.0315, 0.1973, 0.7932], ["C", "8f", 0.0325, 0.1036, 0.2922], ["C", "8f", 0.0693, 0.2695, 0.3323], ["O", "8f", 0.1757, 0.064, 0.0626], ["N", "8f", 0.0629, 0.0472, 0.835], ["N", "8f", 0.1824, 0.4668, 0.0641], ["N", "8f", 0.1964, 0.4001, 0.6365], ["N", "8f", 0.2093, 0.265, 0.7097], ["H", "8f", 0.0387, 0.364, 0.4045], ["H", "8f", 0.0582, 0.3175, 0.8293], ["H", "8f", 0.0846, 0.3307, 0.2026], ["H", "8f", 0.1147, 0.2439, 0.4165], ["H", "8f", 0.1368, 0.0513, 0.9727], ["H", "8f", 0.1875, 0.0532, 0.6102]], "relaxed_in": "r²SCAN+rVV10", "starting_structure": "a measured one from the Crystallography Open Database"}, "values": {"electron_mass_mₑ": 5.7, "electron_masses_by_direction_mₑ": {"along c": 3.5, "along b": 4.2, "normal to the bc plane": "over 50"}, "electron_mass_within_layers_mₑ": 3.8, "electron_density_of_states_mass_mₑ": 5.7, "effective_density_of_conduction_states_at_300_K_per_cm3": 3.4e+20, "conduction_bottom_at": "zone-boundary point k = (0.5, 0.5, 0)", "distance_to_the_next_conduction_band_of_its_spin_eV": 0.16, "hole_mass_mₑ": 4.6, "hole_masses_by_direction_mₑ": {"along b": 1.7, "along c": 22, "normal to the bc plane": "over 50"}, "hole_mass_within_layers_mₑ": 3.1, "hole_density_of_states_mass_mₑ": 7.6, "effective_density_of_valence_states_at_300_K_per_cm3": 5.3e+20, "valence_top_at": "zone-boundary point k = (0.5, 0.5, 0)", "distance_to_the_next_valence_band_of_its_spin_eV": 0.1}, "ground_state": {"method": "r²SCAN+rVV10", "program": "dft", "energy_above_hull_meV_per_atom": 247, "magnetic_order": "antiferromagnetic"}, "notes_on_the_results": {"notes": ["The conduction band comes within 0.02 eV of its bottom at the zone-boundary point k = (0.5, 0.5, 0) too.", "Electrons, whose edge lies at the zone-boundary point k = (0.5, 0.5, 0): 3.45 mₑ along c, 4.22 along b and 3400 normal to the bc plane, with a harmonic mean of 5.69. Within the layers the mass runs from 3.45 mₑ along c to 4.22 along b, with a harmonic mean of 3.80. Their band comes within 0.02 eV of that edge at the zone-boundary point k = (0.5, 0.5, 0), where the gap counts as direct. Their density-of-states mass, with all bands and valleys, is 5.72 mₑ. At the edge's own wavevector, the next band of its spin lies 0.36 eV higher. Among the states within 0.1 eV of the edge, that vertical distance falls to about 0.16 eV.", "The valence band comes within 0.02 eV of its top at the zone-boundary point k = (0.5, 0.5, 0) too.", "Holes, whose edge lies at the zone-boundary point k = (0.5, 0.5, 0): 1.66 mₑ along b, 22.5 along c and 1500 normal to the bc plane, with a harmonic mean of 4.64. Within the layers the mass runs from 1.66 mₑ along b to 22.5 along c, with a harmonic mean of 3.09. Their band comes within 0.02 eV of that edge at the zone-boundary point k = (0.5, 0.5, 0), where the gap counts as direct. Their density-of-states mass, with all bands and valleys, is 7.62 mₑ. At the edge's own wavevector, the next band of its spin lies 0.24 eV lower. Among the states within 0.1 eV of the edge, that vertical distance falls to about 0.10 eV.", "HSE06 puts the valence top at zone-boundary point k = (1, 0, −0.5), so the holes' masses may differ from these.", "The gap of these bands, 1.20 eV, is well under HSE06's, 2.57, so their edges may be other states than the real ones, or have other shapes.", "The remaining notes are on the crystal's structure and ground state.", "Its volume ends 7% smaller than in the measured structure from which it began. The calculation leaves out thermal and zero-point expansion."]}, "run_times": {"this_property": ["r²SCAN+rVV10 single point with band energies, 5 runs (58 atoms, 72 k-points, spin-polarised): from 69 s (bands at 52 k-points) to 2.4 min (bands at 320 k-points) on 16 vCPUs (AMD EPYC), summing to 9.6 min.", "BoltzTraP2, band interpolation and Boltzmann transport (58 atoms, 8 bands, 581 irreducible k-points): 6 s on 4 vCPUs (Intel Xeon).", "Together these used 2.6 vCPU-hours."]}}